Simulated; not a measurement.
{"formula": "Sb3AsS6", "space_group": "P2_1/m", "property": "effective masses", "method": {"name": "r²SCAN+rVV10 without spin–orbit coupling or phonons, as the bare bands' conductivity masses, averaged over each edge's carriers at 300 K", "program": "The DFT code and BoltzTraP2 26.3.1"}, "notes": ["A carrier's mass is the harmonic mean over directions.", "The distance to the next band is the least at one k-point, among the states within 0.1 eV of the edge.", "Coordinates of k are in the reciprocal axes of the conventional cell."], "caution": "Some of these results are doubtful; see the notes after them.", "values": {"electron_mass_mₑ": 0.42, "electron_masses_by_direction_mₑ": {"along b": 0.15, "at 7° from [101]": 2.0, "at 10° from [10−1]": 4.2}, "electron_density_of_states_mass_mₑ": 1.1, "effective_density_of_conduction_states_at_300_K_per_cm3": 2.9e+19, "conduction_bottom_at": "near k = (0.17, 0, 0)", "distance_to_the_next_conduction_band_eV": 0.14, "hole_mass_mₑ": 1.4, "hole_masses_by_direction_mₑ": {"along b": 0.66, "at 5° from the normal to the bc plane": 2.3, "at 5° from c": 6.3}, "hole_density_of_states_mass_mₑ": 2.4, "effective_density_of_valence_states_at_300_K_per_cm3": 9.2e+19, "valence_top_at": "near k = (0.5, 0.14, −0.5)", "distance_to_the_next_valence_band_eV": 0.17}, "structure": {"cell": {"a": 11.355, "b": 3.761, "c": 11.848, "beta": 102.1}, "sites": [["Sb", "2e", 0.0616, 0.25, 0.1459], ["Sb", "2e", 0.4484, 0.25, 0.6696], ["Sb", "2e", 0.8478, 0.25, 0.4209], ["As", "2e", 0.6818, 0.25, 0.9557], ["S", "2e", 0.1076, 0.25, 0.4256], ["S", "2e", 0.114, 0.25, 0.9549], ["S", "2e", 0.2736, 0.25, 0.7514], ["S", "2e", 0.4476, 0.25, 0.111], ["S", "2e", 0.6315, 0.25, 0.4755], ["S", "2e", 0.7678, 0.25, 0.7962]], "relaxed_in": "r²SCAN+rVV10", "starting_structure": "a calculated one from the Alexandria database"}, "ground_state": {"method": "r²SCAN+rVV10", "program": "dft", "energy_above_hull_meV_per_atom": 73, "magnetic_order": "none"}, "notes_on_the_results": {"notes": ["The gap of these bands, 0.45 eV, is well under HSE06's with spin–orbit coupling, 0.82, so a light band's mass is probably too light.", "The remaining notes are on the crystal's structure and ground state.", "The crystal's relaxation moved far from the starting structure.", "Started from a learned potential's guess instead, DFT relaxes the crystal into another form, with space group P2_1/m and 25.17 Å³ per atom, which is 9 meV per atom lower.", "Another structure of this formula, one from the Materials Project in space group Pmc2_1, lies 52 meV per atom below the crystal.", "In r²SCAN+rVV10, a gap as narrow as this crystal's is often half the real one, or less."], "on_the_method": {"known_error": "These bands' gap is far from HSE06's, which our tests don't cover, and a light band's mass can then be off by a factor of two or more."}}, "run_times": {"this_property": ["r²SCAN+rVV10 single point with band energies, 7 runs (20 atoms, 48 k-points): from 8 s (bands at 2 k-points) to 33 s (bands at 320 k-points) on 16 vCPUs (AMD EPYC), summing to 2.8 min.", "BoltzTraP2, band interpolation and Boltzmann transport (20 atoms, 4 bands, 668 irreducible k-points): 16 s on 4 vCPUs (AMD EPYC).", "Together these used 45 vCPU-minutes."]}}